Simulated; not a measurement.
{"formula": "Pd6SiAs2", "space_group": "P-62m", "property": "optical response and colour of a metal", "method": {"name": "r²SCAN", "program": "dft", "known_error": "In our tests on 21 metals, its reflectance near 633 nm missed the measured one by 4 percentage points in the median, but by 19 to 28 in copper, TiN and AuAl₂, and in an earlier test by 38 in VN."}, "notes": ["The spectrum is that of independent particles, without local fields or spin–orbit coupling. The free electrons' damping isn't calculated, but taken as 0.1 eV. The transitions between bands are smeared by 0.1 eV, and their lifetimes, which would smooth peaks and dips, are left out.", "A reflectance is a flat surface's at normal incidence, and the colour is that of its mirror reflection in daylight. They and ε are means over polarisations. The film is free-standing and has that mean ε, and the sunlight is AM1.5G. The sphere is far smaller than the wavelength, and a value for a range is a mean over photon energy. The dip is the lowest clear local minimum from 390 to 750 nm, and its place is only rough.", "The lowest plasmon is taken as the first energy at which ε₁ rises through zero with an ε₂ under 2, or under 5 if that zero is sharp. The strongest peak of energy loss can lie far higher. Over 8 eV ε₁ often grazes zero, so the plasmon can be many eV wide, and another zero could have counted. Its energy hasn't been tested against measurement."], "structure": {"cell": {"a": 6.633, "c": 3.552}, "sites": [["Pd", "3f", 0.3867, 0, 0], ["Pd", "3g", 0.7438, 0, 0.5], ["Si", "1a", 0, 0, 0], ["As", "2d", "1/3", "2/3", 0.5]], "relaxed_in": "r²SCAN", "starting_structure": "a guess, made by putting other elements into another crystal's structure, and relaxing or resizing it with learned potentials"}, "values": {"unscreened_plasma_energy_of_free_electrons_eV": 4.13, "least_unscreened_plasma_energy_over_polarisations_eV": 3.8, "polarisation_of_plasmon_and_onset": "across c", "lowest_plasmon_eV": 17.86, "interband_onset_eV": null, "reflectance_percent": {"450 nm": 53, "550 nm": 60, "633 nm": 55, "650 nm": 54}, "permittivity_at_633_nm": {"ε1": 3.3, "ε2": 25}, "dip_in_reflectance": {"wavelength_nm": 690, "reflectance_percent": 53}, "interband_ε2": {"0.5 eV": 46, "0.75 eV": 33, "1 eV": 34, "1.25 eV": 28, "1.5 eV": 29, "2 eV": 26, "3 eV": 13, "5 eV": 7.2}, "colour_CIELAB": {"L*": 81, "a*": -3, "b*": 5, "C*": 6}, "sunlight_absorbed_by_an_opaque_piece_percent": 42, "daylight_through_a_10_nm_film_percent": 19, "width_of_hyperbolic_range_eV": 0.0, "absorption_of_a_small_sphere_in_water_um2_per_um3": {"400 to 700 nm": 15, "700 to 1350 nm": 5.0}, "mean_interband_ε2_from_800_to_2500_nm": 32}, "ground_state": {"method": "r²SCAN", "program": "dft", "energy_above_hull_meV_per_atom": 0, "magnetic_order": "none"}, "notes_on_the_results": {"notes": ["The free electrons' plasma energy is 4.13 eV (4.3 across c and 3.8 along c). The plasmon is given for light polarised across c, where the crystal conducts best. That polarisation's ε₁ first rises through zero at 0.72 eV, but with an ε₂ of 37 that is too damped to count as a plasmon. The lowest zero that is sharp, or has little loss, is the plasmon at 17.86 eV.", "For light polarised across c, the ε₂ of the transitions between bands is already over 1 at 0.3 eV, the lowest energy that is looked at, so no onset is given. A clear window, in which it stays under 1 just above the plasmon, is looked for only where the plasmon lies under 5 eV.", "The absorption of a small sphere of it in water has no strong, clear peak between 0.5 and 5 eV, but rises to 67 μm² per μm³ by 5 eV. The sphere's plasmon needs ε₁ near −3.5 and a small ε₂.", "From 3.08 eV to 3.86 eV, ε₁ is negative for one polarisation and positive for another, and that is the widest of several such stretches. But to count as hyperbolic it has to be larger in size than ε₂ in both, and no such range is 0.05 eV wide. Within that stretch it comes nearest at 3.56 eV, where ε is −2.5 + 8.9i across c and 2.3 + 9.9i along c."]}, "run_times": {"this_property": ["r²SCAN single point with independent-particle optics (9 atoms, 588 k-points, 145 bands, k·p interpolation between the k-points): 1.9 min on 4 vCPUs (AMD EPYC)."]}}